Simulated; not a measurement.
{"material": "amorphous Al₉₅Hf₅ oxide", "nominal_atomic_percent": {"Al": 37.62, "Hf": 1.98, "O": 60.4}, "how_its_cells_were_made": "The learned potential PET-MAD-S 1.6 cooled 6 melts of about 101 atoms (starting temperature 3000 to 3400 K) at 66 to 76 K/ps, with its pressure corrected to DFT's, to 45% of their starting temperature, and then to 300 K in a few ps. VASP, in r²SCAN+rVV10 without spin, then relaxed each glass's atoms and volume at 0 K. Springs kept the hot anions from pairing. So fast a quench leaves more disorder than a real glass has, and the composition may really crystallise or unmix.", "cell": "Number 3 of 6. One cell's values scatter about the glass's.", "atoms_in_the_cell": {"Al": 38, "Hf": 2, "O": 61}, "structure": {"method": "A learned potential's quench, last relaxed in r²SCAN+rVV10 by our DFT code.", "cubic_cell_side_angstrom": 10.282, "positions_angstrom": {"Al": [[4.99, 6.16, 1.68], [10.15, 0.42, 5.43], [0.99, 2.91, 7.47], [3.04, 0.13, 6.22], [4.41, 5.26, 4.58], [2.42, 7.14, 2.66], [9.0, 8.91, 0.15], [7.67, 6.08, 0.06], [0.03, 5.62, 8.92], [1.67, 4.06, 3.36], [10.07, 7.72, 4.44], [10.23, 5.1, 5.83], [8.98, 3.09, 3.99], [2.25, 9.64, 3.76], [8.23, 2.01, 6.8], [9.99, 0.76, 2.24], [5.78, 1.16, 2.36], [0.05, 6.37, 1.62], [8.37, 9.27, 7.33], [7.66, 5.88, 3.27], [3.9, 0.69, 9.39], [9.96, 1.21, 9.64], [7.46, 9.74, 4.68], [4.4, 2.53, 4.18], [4.99, 9.33, 3.62], [8.06, 6.25, 7.13], [4.11, 9.03, 0.95], [0.9, 3.45, 0.45], [3.65, 7.64, 7.02], [6.85, 4.23, 5.85], [6.05, 8.48, 8.85], [2.51, 6.61, 9.94], [6.62, 3.68, 1.77], [0.93, 8.76, 8.13], [5.99, 7.24, 5.79], [5.23, 5.77, 8.44], [3.86, 3.87, 0.02], [2.66, 1.34, 1.61]], "Hf": [[4.29, 2.67, 7.21], [6.87, 2.62, 9.36]], "O": [[7.76, 7.83, 6.5], [10.05, 1.91, 6.57], [2.38, 4.78, 10.13], [7.77, 9.02, 9.0], [0.25, 3.93, 4.5], [1.05, 7.08, 8.81], [8.63, 6.04, 8.71], [2.89, 10.22, 0.43], [4.0, 7.19, 0.65], [7.07, 3.26, 7.43], [4.92, 4.09, 8.85], [8.47, 5.14, 5.86], [6.33, 5.76, 7.04], [1.51, 7.29, 1.06], [9.97, 2.01, 0.94], [1.79, 3.01, 1.94], [6.36, 5.68, 4.51], [1.58, 0.31, 5.18], [4.0, 6.24, 3.11], [3.54, 2.19, 0.17], [1.32, 5.64, 2.77], [0.24, 4.54, 7.51], [0.86, 2.47, 9.17], [4.84, 9.41, 9.6], [4.97, 4.48, 1.22], [3.42, 8.72, 2.63], [5.5, 9.69, 1.86], [7.37, 4.31, 0.15], [8.99, 7.21, 0.62], [6.59, 2.0, 1.0], [7.8, 2.81, 5.22], [5.36, 1.54, 8.65], [8.12, 4.17, 2.83], [8.48, 1.55, 8.71], [7.76, 0.3, 6.31], [9.55, 1.44, 3.82], [4.21, 6.6, 5.72], [4.13, 1.5, 5.6], [2.45, 8.87, 7.25], [1.34, 8.11, 3.76], [9.22, 6.7, 3.22], [3.93, 1.29, 2.88], [3.23, 3.92, 4.11], [0.19, 6.79, 5.86], [0.09, 9.72, 9.5], [1.41, 0.37, 2.51], [3.74, 9.37, 4.93], [6.24, 6.8, 9.48], [9.2, 9.3, 4.54], [10.07, 9.46, 6.98], [6.3, 0.47, 3.91], [5.1, 3.84, 5.63], [6.3, 8.35, 4.44], [5.34, 8.27, 7.22], [3.07, 0.97, 7.82], [2.55, 3.46, 7.02], [8.89, 9.93, 1.49], [5.79, 2.92, 3.15], [3.63, 6.55, 8.43], [10.21, 4.96, 0.34], [6.76, 6.29, 1.8]]}}, "density": {"method": "The volume that VASP's r²SCAN+rVV10 gave after the learned potential's quench.", "known_error": "It was 4% from the measured density (root mean square) in 45 oxide glasses and dense films.", "g_per_cm3": 3.6}, "thermal_conductivity": {"method": "Calculated by the harmonic theory of Allen and Feldman, in r²SCAN+rVV10 without spin, by our plane-wave PAW DFT code. That relaxed the cell's atoms again at its volume, to 0.003 eV/Å, and found its force constants by perturbation theory, at 500 eV and Γ. They were interpolated to 4×4×4 wavevectors, with the long-ranged forces of the Born charges. A mode's diffusivity sums its couplings to the others by the heat flux, and we gave that sum's delta function a Gaussian's standard deviation of 1.5 meV, which is four spacings of the lower half of the modes. The modes have Bose–Einstein statistics, and the structure is frozen at every temperature. Anharmonicity, the long free paths of sound waves, any electrons' heat and a film's interfaces are left out.", "known_error": "It usually reads low, and it failed its check on films. For about 55 bulk oxide glasses at room temperature, it gave a median 0.8 of the measured value, and 0.65 to 1.1 for eight in ten. About a quarter of those were measured as diffusivities, which we multiplied by our own heat capacities. For 19 oxide and nitride films the median was 0.8 too, but that range was 0.5 to 1.6, and it predicted the changes between one laboratory's films no better than assuming none. In–Zn and In–Ga–Zn oxides read 0.45 to 0.75, and no oxide of Hf or Zr could be checked. Other temperatures are nearly unchecked, and the cold values can be much lower still, as Si₃N₄'s was at 100 K.", "at_300_k_w_per_m_k": 1.38, "along_x_y_and_z_at_300_k_w_per_m_k": [1.35, 1.39, 1.4], "by_temperature_w_per_m_k": {"100 K": 0.488, "150 K": 0.801, "200 K": 1.05, "250 K": 1.24, "300 K": 1.38, "400 K": 1.56, "500 K": 1.66, "600 K": 1.72}}, "dielectric_response": {"method": "Perturbation theory in r²SCAN+rVV10 by our DFT code, on a shifted 2×2×2 mesh, with the ions' part from the harmonic modes at Γ. One soft mode can dominate that part in a cell.", "known_error": "These weren't themselves checked against measurements. In 356 oxide cells both constants were a median 2% above those of a method in VASP, whose static constant erred by about 25% against measured oxides. That one was 1.6 to 1.8 times too high for five of nine films with much La or Zr, and only 0.4 to 0.6 of the four highest measured constants, those of Nb₂O₅, SrTa₂O₆, LaLuO₃ and a bismuth borate.", "electronic_dielectric_constant": 2.91, "static_dielectric_constant": 8.01, "mean_born_charges_e": {"Al": 2.78, "Hf": 4.33, "O": -1.87}}, "run_times": ["r²SCAN+rVV10 relaxation, perturbation theory with a field and Allen–Feldman sums in our DFT code (101 atoms): 358 s on 16 vCPUs (AMD EPYC)."]}